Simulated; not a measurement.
{"formula": "Sc2Ni3Si5", "space_group": "Ibam", "property": "relaxed structure and formation energy", "method": {"name": "r²SCAN", "program": "dft", "known_error": "On alloys and other crystals with few anions or none in our tests, it missed measured formation enthalpies by 0.05 eV per atom and volumes by 1.5% on average. Its competing phases and elements may have used any of our builds. Put on one zero, their energies agreed within 0.13 meV per atom in nine of ten, but about one magnetic run in fifty ended in another state."}, "notes": ["A learned potential took the relaxation's first steps, and DFT finished it. No distortion of lower symmetry was looked for, except any that an order of spins or orbitals brings, so the crystal may be unstable against one.", "The hull is built from a list of measured and predicted phases of these elements, in the same method. Most of those were relaxed by a learned potential and then loosely by DFT, which in a few left the potential's cell as it was.", "In our tests the cohesive energies of 22 transition metals missed by 0.4 eV per atom on average, and a compound carries its elements' errors in proportion.", "The states at the Fermi level are averaged over about 0.1 eV.", "A label such as Ni1 counts that element's sites, in the structure's order.", "The formation energy is relative to hcp Sc (ferromagnetic in r²SCAN, unlike the real metal; the moments lower that metal by about 40 meV per Sc atom), ferromagnetic fcc Ni and diamond Si.", "Our list of phases has no other structure of this formula, so none was compared."], "values": {"formation_energy_eV_per_atom": -0.729, "energy_above_hull_meV_per_atom": 0, "cohesive_energy_eV_per_atom": 5.26, "band_gap_eV": 0.0, "states_at_fermi_level_per_eV_per_atom": 0.27, "unenhanced_sommerfeld_coefficient_mJ_per_K2_per_mol_of_atoms": 0.63, "density_g_per_cm3": 4.87, "volume_Å3_per_atom": 13.86, "magnetic_order": "none", "dimensions_of_bonding": 3, "is_polar": false, "nearest_neighbours_Å": {"Ni–Si": 2.18, "Sc–Si": 2.75}, "neighbours": {"Sc": "10 Si at 2.75 to 3.07 Å and 7 Ni at 2.86 to 3.28 Å", "Ni1": "6 Si (4 at 2.31 and 2 at 2.48 Å), 2 Ni at 2.75 Å and 4 Sc at 3.21 Å [distorted cuboctahedron]", "Ni2": "5 Si (1 at 2.18, 2 at 2.25 and 2 at 2.27 Å) and 4 Sc (1 at 2.86, 2 at 2.96 and 1 at 3.07 Å)", "Si1": "4 Ni at 2.27 Å, 4 Si (2 at 2.75 and 2 at 2.86 Å) and 4 Sc at 2.95 Å", "Si2": "3 Ni (2 at 2.25 and 1 at 2.48 Å), 2 Si at 2.43 Å and 4 Sc (2 at 2.96 and 2 at 3.07 Å) [3 more Si at 2.75 to 2.86 Å]", "Si3": "3 Ni (1 at 2.18 and 2 at 2.31 Å), 2 Si at 2.43 Å and 4 Sc (1 at 2.75, 1 at 2.89 and 2 at 2.96 Å)"}, "shortest_distances_of_other_pairs_Å": {"Sc–Sc": 3.73}, "lowest_mixture_of_other_formulas": [{"formula": "ScNiSi3", "space_group": "Cmmm", "share_of_atoms": 0.5, "formation_energy_eV_per_atom": -0.639, "structure_is_from": "the Materials Project"}, {"formula": "ScNi2Si2", "space_group": "I4/mmm", "share_of_atoms": 0.5, "formation_energy_eV_per_atom": -0.806, "structure_is_from": "the Materials Project"}], "energy_above_that_mixture_meV_per_atom": -6}, "structure": {"cell": {"a": 9.452, "b": 10.674, "c": 5.496}, "sites": [["Sc", "8j", 0.2324, 0.367, 0], ["Ni", "4a", 0, 0, 0.25], ["Ni", "8j", 0.1149, 0.6352, 0], ["Si", "4b", 0.5, 0, 0.25], ["Si", "8g", 0, 0.2322, 0.25], ["Si", "8j", 0.1565, 0.105, 0]], "relaxed_in": "r²SCAN", "before_relaxation": {"source": "a guess, made by putting other elements into another crystal's structure, and relaxing or resizing it with learned potentials", "space_group": "Ibam", "cell": {"a": 9.458, "b": 10.694, "c": 5.488}, "sites": [["Sc", "8j", 0.2325, 0.367, 0], ["Ni", "4a", 0, 0, 0.25], ["Ni", "8j", 0.1149, 0.6356, 0], ["Si", "4b", 0.5, 0, 0.25], ["Si", "8g", 0, 0.2319, 0.25], ["Si", "8j", 0.1566, 0.105, 0]]}}, "notes_on_the_results": {"notes": ["The relaxed crystal is itself among the listed phases, one built by analogy with a form of Sc₂Co₃Si₅.", "No lower state came from starting with parallel spins.", "Its electrons could fill whole bands, but these overlap the next by at least 0.79 eV."]}, "run_times": {"relaxation_and_ground_state": ["The learned potential PET-OMat, first guess at the structure, which DFT may not use (20 atoms): 7 s on 4 vCPUs (Intel Xeon).", "r²SCAN single point, 2 runs (20 atoms): 14 s (144 k-points, light settings) and 19 s (45 k-points, spin-polarised) on 4 vCPUs.", "r²SCAN single point, 3 runs (20 atoms): from 11 s (144 k-points, spin-polarised, light settings) to 12 s (360 k-points) on 16 vCPUs (AMD EPYC), summing to 35 s.", "r²SCAN relaxation (20 atoms, 144 k-points, 5 steps): 11 s on 16 vCPUs (AMD EPYC).", "r²SCAN single point with band energies, 4 runs (20 atoms, 192 k-points): from 13 s (bands at 33 k-points) to 53 s (bands at 452 k-points) on 16 vCPUs (AMD EPYC), summing to 99 s.", "Together these used 41 vCPU-minutes."]}}